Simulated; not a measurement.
{"formula": "C21H15BiO6", "space_group": "R3", "property": "effective masses", "method": {"name": "r²SCAN+rVV10 without spin–orbit coupling or phonons, as the bare bands' conductivity masses, averaged over each edge's carriers at 300 K", "program": "The DFT code and BoltzTraP2 26.3.1"}, "notes": ["A carrier's mass is the harmonic mean over directions.", "The distance to the next band is the least at one k-point, among the states within 0.1 eV of the edge.", "Spin–orbit coupling on its heavy atoms can change the masses markedly.", "Values are capped at 50 mₑ. A heavier mass is only rough, and the interpolation's noise can make it far too light.", "Coordinates of k are in the reciprocal axes of the conventional cell.", "The remaining notes are on the crystal's structure and ground state.", "In a crystal of molecules, the gap in r²SCAN+rVV10 was typically 35 to 45% narrower than by G₀W₀ in our tests."], "values": {"electron_mass_mₑ": 4.5, "electron_masses_by_direction_mₑ": {"in the ab plane": 26, "along c": 1.7}, "electron_density_of_states_mass_mₑ": 6.2, "effective_density_of_conduction_states_at_300_K_per_cm3": 3.9e+20, "conduction_bottom_at": "near k = (1, 0, 0.02)", "distance_to_the_next_conduction_band_eV": 0.01, "hole_mass_mₑ": 3.7, "hole_masses_by_direction_mₑ": {"in the ab plane": "over 50", "along c": 1.3}, "hole_density_of_states_mass_mₑ": 10, "effective_density_of_valence_states_at_300_K_per_cm3": 8e+20, "valence_top_at": "zone-boundary point k = (0.5, 0.5, 0)", "distance_to_the_next_valence_band_eV": 0.0}, "structure": {"cell": {"a": 19.315, "c": 3.913}, "sites": [["H", "9b", 0.0129, 0.3964, -0.0032], ["H", "9b", 0.0436, 0.7886, 0.7795], ["H", "9b", 0.1138, 0.5383, 0.1072], ["H", "9b", 0.099, 0.705, 1], ["H", "9b", 0.1332, 0.4588, 0.5508], ["C", "9b", 0.0332, 0.5617, 0.3946], ["C", "9b", 0.0537, 0.5133, 0.2072], ["C", "9b", 0.1036, 0.3365, 0.4781], ["C", "9b", 0.1357, 0.7583, 0.8505], ["C", "9b", 0.1505, 0.0845, 0.2567], ["C", "9b", 0.1501, 0.4139, 0.5983], ["C", "9b", 0.2152, 0.7805, 0.7844], ["Bi", "3a", 0, 0, 0.5549], ["O", "9b", 0.0947, 0.0156, 0.1479], ["O", "9b", 0.1348, 0.1198, 0.487]], "relaxed_in": "r²SCAN+rVV10", "starting_structure": "a measured one from the Crystallography Open Database"}, "ground_state": {"method": "r²SCAN+rVV10", "program": "dft", "energy_above_hull_meV_per_atom": 173, "magnetic_order": "none"}, "notes_on_the_results": {"notes": ["The conduction band comes within 0.02 eV of its bottom at the zone-boundary point k = (0.5, 0.5, 0) too.", "Holes, whose edge lies at the zone-boundary point k = (0.5, 0.5, 0): 140 mₑ in the ab plane and 1.26 along c, with a harmonic mean of 3.72. Their density-of-states mass, with all bands and valleys, is 10.1 mₑ. At the edge's own wavevector, the next band lies 0.02 eV lower. Among the states within 0.1 eV of the edge, that vertical distance falls to zero.", "The remaining notes are on the crystal's structure and ground state.", "Its volume ends 7% smaller than in the measured structure from which it began. The calculation leaves out thermal and zero-point expansion."], "on_the_method": {"known_error": "We have no test on crystals of molecules or on bands as narrow as its electrons' and holes', whose masses depend strongly on the functional, and whose real carriers often hop as small polarons."}}, "run_times": {"this_property": ["r²SCAN+rVV10 single point with band energies, 6 runs (43 atoms, 28 k-points): from 8 s (bands at 1 k-point) to 47 s (bands at 320 k-points) on 16 vCPUs (AMD EPYC), summing to 2.8 min.", "BoltzTraP2, band interpolation and Boltzmann transport (43 atoms, 10 bands, 311 irreducible k-points): 7 s on 4 vCPUs (AMD EPYC).", "Together these used 46 vCPU-minutes."]}}